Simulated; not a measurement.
{"formula": "Sr", "space_group": "Fm-3m", "property": "relaxed structure and ground state", "method": {"name": "BLYP", "program": "dft", "in_general": "The crystal is relaxed with density functional theory in a plane-wave PAW code, using BLYP, a GGA functional, with spin. DFT starts from a learned potential's guess (PET-MAD or PET-OMat) where that lies near the starting structure, and from the starting structure too where the guess goes far. A few collinear magnetic orders are tried wherever a moment survives, and the relaxation keeps the starting symmetry unless such an order lowers it. All this is at 0 K, for perfectly ordered crystals, without zero-point energy, spin–orbit coupling, a Hubbard U or long-range dispersion forces."}, "values": {"volume_Å3_per_atom": 56.09, "density_g_per_cm3": 2.59, "formation_energy_eV_per_atom": 0.0, "band_gap_eV": 0.0, "magnetic_order": "none"}, "structure": {"cell": {"a": 6.076}, "sites": [["Sr", "4a", 0, 0, 0]], "relaxed_in": "BLYP", "starting_structure": "a measured one from the Crystallography Open Database", "before_relaxation": {"space_group": "Fm-3m", "cell": {"a": 6.085}, "sites": [["Sr", "4a", 0, 0, 0]]}}, "measured": ["Measured at an unlisted temperature: a = 6.085 Å (Wyckoff, Crystal Structures, volume 1, 1963; COD 9008484). The relaxed volume is 0.4% smaller."], "notes_on_the_results": {"notes": ["Relaxed Sr: space group Fm-3m, 1 atom in the primitive cell, 56.09 Å³ per atom, 2.59 g/cm³", "Neighbours: Sr has 12 Sr at 4.30 Å [cuboctahedron].", "Formation energy: 0.000 eV per atom, from fcc Sr (space group Fm-3m).", "Magnetism: no moments survive from a start with parallel spins.", "Band gap (BLYP): none, or under 0.05 eV, as the valence and conduction bands touch or nearly do. The density of states at the Fermi level, averaged over about 0.1 eV, is 1.15 per eV per atom."]}, "run_times": {"this_calculation": ["BLYP single point (1 atom, 6×6×6 k-mesh, spin-polarised): 1 s on 4 vCPUs (AMD EPYC).", "BLYP relaxation, 3 runs (1 atom): from 2 s (7×7×7 k-mesh, 4 steps) to 3 s (12×12×12 k-mesh, 4 steps) on 4 vCPUs (AMD EPYC), summing to 7 s.", "BLYP single point with band energies (1 atom, 9×9×9 k-mesh, bands at 132 k-points): 1 s on 4 vCPUs (AMD EPYC).", "Together these used 36 vCPU-seconds."]}}